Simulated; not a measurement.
{"formula": "C5H3ClCuNS", "space_group": "P2_1/c", "property": "band gap", "method": {"name": "HSE06, without phonons or spin–orbit coupling, but for the values that name the coupling", "program": "dft", "known_error": "In our tests on 80 compounds of Cu or Ag, HSE06 missed the measured gap by 0.35 eV on average, and was usually too narrow."}, "notes": ["HSE06's band edges were sought on its k-mesh, at points where the ground state's bands lie at or near their edges, and where its own levels pointed to a narrower gap. So a place that symmetry doesn't fix is usually taken from those bands, and is only rough.", "Coordinates of k are in the reciprocal axes of the conventional cell."], "values": {"band_gap_eV": 2.26, "gap_type": "indirect, but nearly direct", "valence_top_at": "zone-boundary point k = (0.5, 0, 0)", "conduction_bottom_at": "near k = (0, 0.25, 0)", "least_direct_gap_eV": 2.27, "least_direct_gap_at": "near k = (0, 0.25, 0)", "band_gap_with_spin_orbit_eV": 2.26}, "structure": {"cell": {"a": 13.53, "b": 5.855, "c": 7.227, "beta": 98.77}, "sites": [["Cu", "4e", 0.0241, 0.1957, 0.0789], ["C", "4e", 0.167, 0.6451, 0.7302], ["C", "4e", 0.2385, 0.2098, 0.1889], ["C", "4e", 0.2567, 0.7192, 0.8364], ["C", "4e", 0.3296, 0.1399, 0.2854], ["C", "4e", 0.3392, 0.5777, 0.8643], ["N", "4e", 0.158, 0.0722, 0.1641], ["H", "4e", 0.2277, 0.1199, 0.6308], ["H", "4e", 0.261, 0.6102, 0.3945], ["H", "4e", 0.4092, 0.634, 0.9442], ["S", "4e", 0.0658, 0.6677, 0.1784], ["Cl", "4e", 0.4297, 0.1718, 0.8126]], "relaxed_in": "r²SCAN+rVV10", "starting_structure": "a measured one from the Crystallography Open Database"}, "ground_state": {"method": "r²SCAN+rVV10", "program": "dft", "energy_above_hull_meV_per_atom": 314, "band_gap_eV": 1.4, "magnetic_order": "none"}, "notes_on_the_results": {"notes": ["Spin–orbit coupling doesn't change the gap in r²SCAN on this structure, and so is taken not to change HSE06's.", "The remaining notes are on the crystal's structure and ground state.", "Its volume ends 6% smaller than in the measured structure from which it began. The calculation leaves out thermal and zero-point expansion."]}, "run_times": {"this_property": ["HSE06 single point with band energies (48 atoms, 32 k-points, bands at 5 k-points): 45 s on 32 vCPUs (AMD EPYC).", "r²SCAN single point, 2 runs (48 atoms): 6 s (18 k-points) and 18 s (80 k-points) on 16 vCPUs (AMD EPYC).", "r²SCAN single point with band energies, 2 runs (48 atoms, 18 k-points): 26 s (bands at 64 k-points) and 28 s (bands at 89 k-points) on 16 vCPUs (AMD EPYC).", "r²SCAN+SOC single point with band energies (48 atoms, 18 k-points, with a search for the band edges over many further k-points): 39 s on 16 vCPUs (AMD EPYC).", "Together these used 55 vCPU-minutes.", "Of these, the runs added for a study of the band edges with spin–orbit coupling (methods run: r²SCAN, r²SCAN+SOC) used 31 vCPU-minutes.", "A calculation may also rest on runs that weren't added for it."]}}